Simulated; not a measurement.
{"material": "amorphous Si₈₅Mg₁₅ oxynitride with 9% N", "family": "silicate glasses and oxynitrides", "design": {"base": "Si", "second": "Mg", "second_percent": 15, "third": null, "third_percent": 0, "fourth": null, "fourth_percent": 0, "nitrogen": 9}, "nominal_atomic_percent": {"Mg": 5.41, "N": 5.75, "O": 58.15, "Si": 30.68}, "method": "One cell of this glass, which learned potentials quenched from the melt and DFT then relaxed. One cell's values scatter about the glass's. Springs kept the hot anions from pairing. So fast a quench leaves more disorder than a real glass has, and the composition may really crystallise or unmix. VASP then calculated the cells in r²SCAN+rVV10 at one k-point, without spin. A cell counts as relaxed if no force is over 0.15 eV/Å. A learned potential proposes how the ions follow a strain or a field, and directions in which it slides are pinned. That can leave one cell's modulus a fifth too high. The moduli are Voigt's averages, an upper bound. Neighbours are counted within 1.32 times the cation's usual distance to its three nearest anions, and their means are over the cations. The mean bond length averages each kind of bond's median. The formation energy is from the elements' crystals and molecules, whose runs had their own cutoff and k-meshes, with no correction. The electrons' responses are plain r²SCAN's. The spectrum is of independent electrons on a finer mesh, with the empty bands raised by HSE06's shift. Tauc's line is fitted where α is 30,000 to 200,000 per cm, and no gap is given where it ends well below the cells' lowest transitions. The index is at 633 nm, from ε∞ in a finite field, with that spectrum's dispersion.", "check_against_measurements": {"summary": "Against measurements on dense films and bulk glasses of oxides and oxynitrides, this method's mean error, and its root-mean-square error in a change, were: density 1% low and 5% (45 cases); Young's modulus 18% low and 21% (29 cases); index 1% high and 3% (34 cases); dielectric constant κ 3% low and 37% (76 cases); Tauc gap 13% low and 23% (31 cases, and 1 with no value). Over amorphous materials of all sorts, they were 1% high and 2% for 50 bond lengths, and 1% high and 13% for 53 coordination numbers. No formation energy or thermal conductivity was compared.", "properties": {"density": {"bar": "met", "least_change_taken_as_resolved": "12%"}, "Young's modulus": {"bar": "missed, with an error in a change of 21% (23% among films), against a bar of 11% and 64% for predicting no change", "least_change_taken_as_resolved": "26%"}, "refractive index": {"bar": "missed, with an error in a change of 4.1% among films, against a bar of 3.5% and 19% for predicting no change", "least_change_taken_as_resolved": "7%"}, "dielectric constant κ": {"bar": "missed, with an error in a change of 37% (45% among films), against a bar of 15% and 90% for predicting no change", "least_change_taken_as_resolved": "57%"}, "Tauc gap": {"bar": "missed, with an error in a change of 23%, against a bar of 9% and 39% for predicting no change", "least_change_taken_as_resolved": "26%"}, "mean bond length": {"bar": "missed, with an error in a change of 2.7% among films, against a bar of 2% and 22% for predicting no change", "least_change_taken_as_resolved": "4%"}, "mean coordination number": {"bar": "missed, with an error in a change of 13% (15% among films), against a bar of 10% and 69% for predicting no change", "least_change_taken_as_resolved": "17%"}}}, "atoms_in_the_cell": {"Mg": 6, "N": 6, "O": 59, "Si": 31}, "density_g_per_cm3": 2.465, "youngs_modulus_gpa": 98.14, "mean_coordination": 4.054, "mean_bond_length_angstrom": 1.704, "formation_energy_ev_per_atom": -2.777, "static_dielectric_constant": 5.057, "refractive_index": 1.554, "tauc_gap_ev": 6.268, "bulk_modulus_gpa": 56.822, "shear_modulus_gpa": 40.482, "electronic_dielectric_constant": 2.383, "hse06_gap_between_levels_at_gamma_ev": 5.228, "failures": [], "structure_from_the_learned_potential": {"cubic_cell_side_angstrom": 11.141, "positions_angstrom": {"Mg": [[7.976, 0.02, 8.995], [4.768, 3.24, 3.517], [9.62, 10.021, 7.272], [1.408, 7.583, 0.514], [0.456, 10.505, 9.195], [6.862, 1.155, 6.017]], "N": [[2.811, 3.607, 3.923], [10.663, 6.917, 0.788], [6.095, 8.099, 9.125], [2.452, 3.02, 9.598], [6.617, 4.019, 2.983], [9.951, 0.47, 8.594]], "O": [[5.971, 10.034, 5.003], [10.634, 10.593, 2.789], [8.644, 10.839, 1.096], [5.046, 8.401, 3.115], [0.931, 10.123, 4.886], [8.142, 2.426, 5.042], [5.354, 6.139, 2.068], [8.147, 10.426, 3.617], [8.086, 6.129, 1.767], [8.231, 3.246, 9.669], [3.914, 8.589, 5.453], [3.723, 1.75, 2.436], [10.23, 8.385, 5.814], [8.503, 9.199, 8.651], [8.072, 10.633, 6.201], [0.223, 4.858, 2.431], [10.775, 3.026, 9.281], [5.65, 3.422, 9.343], [4.797, 5.821, 9.516], [0.454, 9.665, 7.462], [3.936, 4.22, 0.236], [8.26, 7.82, 10.88], [9.962, 6.419, 4.055], [3.746, 7.303, 7.675], [7.064, 1.54, 0.191], [1.283, 9.269, 10.637], [6.325, 10.464, 10.299], [3.794, 10.596, 3.687], [6.981, 1.542, 7.99], [3.127, 7.573, 1.356], [9.653, 1.907, 0.279], [2.499, 3.887, 6.716], [1.324, 1.267, 3.312], [7.364, 4.133, 7.43], [5.583, 8.329, 0.647], [6.099, 6.334, 7.138], [4.538, 1.259, 10.55], [8.238, 1.873, 2.555], [7.896, 8.159, 4.907], [9.054, 8.496, 2.158], [9.938, 4.42, 0.203], [3.915, 9.478, 10.15], [2.244, 0.293, 9.88], [8.656, 6.067, 6.18], [5.388, 0.005, 1.557], [1.026, 1.822, 7.534], [6.493, 4.75, 0.264], [5.966, 1.847, 4.295], [3.402, 5.909, 5.404], [1.386, 5.164, 0.062], [1.852, 2.929, 1.242], [9.871, 2.716, 6.872], [3.558, 1.633, 7.941], [10.446, 1.073, 4.917], [10.184, 3.689, 4.35], [1.63, 7.738, 6.064], [8.199, 6.446, 8.668], [0.936, 5.247, 5.02], [2.852, 10.662, 1.213]], "Si": [[2.262, 2.499, 2.783], [2.61, 10.13, 10.849], [4.658, 7.566, 1.77], [11.074, 5.321, 0.89], [9.199, 7.242, 5.212], [5.452, 9.024, 10.364], [8.42, 1.296, 1.081], [0.3, 0.197, 3.98], [9.647, 3.172, 10.404], [5.228, 4.557, 10.435], [9.041, 7.282, 1.073], [9.151, 10.05, 2.416], [6.706, 5.247, 1.828], [5.159, 6.887, 8.351], [9.743, 2.485, 5.299], [7.252, 2.624, 3.628], [2.413, 4.603, 5.21], [10.884, 5.082, 3.951], [7.843, 7.9, 9.327], [2.369, 3.844, 11.114], [10.615, 1.902, 8.086], [5.805, 0.561, 0.106], [0.638, 8.99, 6.037], [7.049, 3.043, 8.6], [7.566, 9.749, 4.951], [3.309, 1.524, 9.555], [3.924, 0.152, 2.252], [2.314, 2.755, 7.83], [7.596, 5.724, 7.341], [4.668, 9.377, 4.299], [3.194, 7.338, 6.144]]}}, "structure_relaxed_by_dft": {"cubic_cell_side_angstrom": 11.125, "positions_angstrom": {"Mg": [[7.952, 11.118, 8.931], [4.765, 3.244, 3.497], [9.621, 10.006, 7.254], [1.395, 7.585, 0.528], [0.447, 10.496, 9.193], [6.821, 1.141, 6.009]], "N": [[2.808, 3.616, 3.9], [10.643, 6.909, 0.798], [6.089, 8.089, 9.107], [2.464, 3.015, 9.57], [6.617, 4.017, 2.988], [9.929, 0.469, 8.576]], "O": [[5.958, 10.035, 4.997], [10.616, 10.592, 2.778], [8.613, 10.831, 1.096], [5.034, 8.394, 3.116], [0.934, 10.112, 4.874], [8.117, 2.4, 5.048], [5.336, 6.123, 2.066], [8.146, 10.426, 3.633], [8.075, 6.128, 1.777], [8.229, 3.225, 9.644], [3.911, 8.586, 5.461], [3.731, 1.76, 2.418], [10.211, 8.387, 5.802], [8.502, 9.16, 8.616], [8.052, 10.616, 6.217], [0.231, 4.846, 2.425], [10.781, 3.021, 9.271], [5.644, 3.405, 9.335], [4.792, 5.809, 9.512], [0.466, 9.654, 7.457], [3.937, 4.194, 0.242], [8.25, 7.824, 10.868], [9.948, 6.415, 4.041], [3.733, 7.286, 7.672], [7.044, 1.568, 0.215], [1.276, 9.257, 10.626], [6.334, 10.451, 10.286], [3.777, 10.592, 3.689], [6.955, 1.522, 7.979], [3.117, 7.57, 1.355], [9.649, 1.911, 0.29], [2.51, 3.879, 6.694], [1.336, 1.262, 3.301], [7.351, 4.108, 7.406], [5.576, 8.321, 0.651], [6.087, 6.318, 7.121], [4.534, 1.246, 10.543], [8.238, 1.871, 2.569], [7.874, 8.149, 4.905], [9.033, 8.492, 2.168], [9.918, 4.421, 0.197], [3.914, 9.473, 10.133], [2.244, 0.296, 9.86], [8.651, 6.063, 6.179], [5.395, 11.12, 1.567], [1.03, 1.815, 7.502], [6.495, 4.744, 0.268], [5.938, 1.842, 4.288], [3.398, 5.909, 5.382], [1.389, 5.158, 0.056], [1.844, 2.908, 1.223], [9.863, 2.733, 6.866], [3.565, 1.622, 7.915], [10.438, 1.078, 4.914], [10.137, 3.688, 4.332], [1.623, 7.72, 6.053], [8.169, 6.405, 8.675], [0.925, 5.225, 5.018], [2.85, 10.654, 1.213]], "Si": [[2.262, 2.502, 2.768], [2.605, 10.119, 10.832], [4.651, 7.555, 1.773], [11.059, 5.317, 0.885], [9.184, 7.234, 5.201], [5.451, 9.014, 10.349], [8.409, 1.308, 1.087], [0.305, 0.203, 3.971], [9.644, 3.167, 10.385], [5.228, 4.544, 10.428], [9.025, 7.279, 1.08], [9.129, 10.046, 2.416], [6.699, 5.243, 1.834], [5.153, 6.872, 8.341], [9.719, 2.483, 5.297], [7.238, 2.616, 3.634], [2.413, 4.6, 5.194], [10.864, 5.071, 3.94], [7.835, 7.875, 9.313], [2.366, 3.834, 11.088], [10.605, 1.898, 8.071], [5.81, 0.561, 0.114], [0.642, 8.981, 6.03], [7.039, 3.024, 8.584], [7.552, 9.74, 4.957], [3.318, 1.519, 9.533], [3.925, 0.159, 2.251], [2.317, 2.747, 7.808], [7.583, 5.701, 7.329], [4.654, 9.371, 4.299], [3.188, 7.327, 6.139]]}}, "run_times": ["melt and quench on the learned potential PET-MAD-S 1.6 (with VASP's single points, to correct its pressure), 6 runs (100 to 103 atoms): 6,845 to 7,986 s each on 4 vCPUs (AMD EPYC).", "r²SCAN+rVV10 relaxation in VASP, 6 runs (100 to 103 atoms): 345 to 560 s each on 16 vCPUs (AMD EPYC, Intel Xeon).", "r²SCAN response to a field in VASP, 4 runs (100 to 102 atoms): 684 to 1,653 s each on 16 vCPUs (AMD EPYC, Intel Xeon).", "r²SCAN response to a field in VASP (again, by damped steps, as the Born charges had missed their sum rule), 2 runs (100 to 102 atoms): 1,769 to 2,716 s each on 16 vCPUs (AMD EPYC).", "r²SCAN+rVV10 force constants in VASP, 4 runs (100 to 102 atoms): 517 to 997 s each on 16 vCPUs (AMD EPYC, Intel Xeon).", "r²SCAN+rVV10 elastic constants in VASP, 6 runs (100 to 103 atoms): 664 to 1,055 s each on 16 vCPUs (AMD EPYC, Intel Xeon).", "HSE06 levels in VASP, 4 runs (100 to 102 atoms): 113 to 220 s each on 16 vCPUs (AMD EPYC).", "r²SCAN optical spectrum in VASP, 4 runs (100 to 102 atoms): 343 to 937 s each on 16 vCPUs (Intel Xeon)."]}